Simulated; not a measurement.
{"formula": "Zr5Al11", "space_group": "P4mm", "property": "relaxed structure and formation energy", "method": {"name": "r²SCAN", "program": "dft", "known_error": "On alloys and other crystals with few anions or none in our tests, it missed measured formation enthalpies by 0.05 eV per atom and volumes by 1.5% on average. Its competing phases and elements may have used any of our builds. Put on one zero, their energies agreed within 0.13 meV per atom in nine of ten, but about one magnetic run in fifty ended in another state."}, "notes": ["A learned potential took the relaxation's first steps, and DFT finished it. No distortion of lower symmetry was looked for, except any that an order of spins or orbitals brings, so the crystal may be unstable against one.", "The hull is built from a list of measured and predicted phases of these elements, in the same method. Most of those were relaxed by a learned potential and then loosely by DFT, which in a few left the potential's cell as it was.", "In our tests the cohesive energies of 22 transition metals missed by 0.4 eV per atom on average, and a compound carries its elements' errors in proportion.", "The states at the Fermi level are averaged over about 0.1 eV.", "A label such as Zr1 counts that element's sites, in the structure's order.", "The formation energy is relative to ω-Zr (lower in r²SCAN than its usual form) and fcc Al.", "Our list of phases has no other structure of this formula, so none was compared."], "values": {"formation_energy_eV_per_atom": -0.505, "energy_above_hull_meV_per_atom": 81, "cohesive_energy_eV_per_atom": 4.75, "band_gap_eV": 0.0, "states_at_fermi_level_per_eV_per_atom": 0.32, "unenhanced_sommerfeld_coefficient_mJ_per_K2_per_mol_of_atoms": 0.75, "density_g_per_cm3": 4.41, "volume_Å3_per_atom": 17.74, "magnetic_order": "none", "dimensions_of_bonding": 3, "is_polar": true, "nearest_neighbours_Å": {"Zr–Al": 2.85, "Al–Al": 2.88}, "neighbours": {"Zr1 and Zr2": "12 Al at 2.85 to 3.04 Å [cuboctahedron]", "Zr3 and Zr4": "8 Al at 2.87 to 3.12 Å and 4 Zr at 2.90 Å [cuboctahedron]", "Zr5": "12 Al (4 at 2.88, 4 at 2.91 and 4 at 3.02 Å) [cuboctahedron]", "Al1, Al2, Al3 and Al4": "4 Zr at 2.85 to 2.90 Å and 8 Al at 2.88 to 2.97 Å [cuboctahedron]", "Al5 and Al6": "6 Zr at 2.87 to 3.12 Å and 6 Al at 2.88 to 2.96 Å [cuboctahedron]", "Al7": "8 Al (4 at 2.88, 2 at 2.92 and 2 at 2.96 Å) and 4 Zr (2 at 3.02 and 2 at 3.04 Å) [cuboctahedron]"}, "lowest_mixture_of_other_formulas": [{"formula": "ZrAl2", "space_group": "P6_3/mmc", "share_of_atoms": 0.75, "formation_energy_eV_per_atom": -0.607, "structure_is_from": "the Materials Project"}, {"formula": "ZrAl3", "space_group": "I4/mmm", "share_of_atoms": 0.25, "formation_energy_eV_per_atom": -0.525, "structure_is_from": "the Materials Project"}], "energy_above_that_mixture_meV_per_atom": 81}, "structure": {"cell": {"a": 4.07, "c": 17.134}, "sites": [["Zr", "1a", 0, 0, 0], ["Zr", "1a", 0, 0, 0.2371], ["Zr", "1a", 0, 0, 0.4791], ["Zr", "1b", 0.5, 0.5, 0.4977], ["Zr", "1b", 0.5, 0.5, 0.7379], ["Al", "1a", 0, 0, 0.7424], ["Al", "1b", 0.5, 0.5, 0.2393], ["Al", "1b", 0.5, 0.5, 0.9902], ["Al", "2c", 0.5, 0, 0.1167], ["Al", "2c", 0.5, 0, 0.3613], ["Al", "2c", 0.5, 0, 0.6169], ["Al", "2c", 0.5, 0, 0.8679]], "relaxed_in": "r²SCAN", "before_relaxation": {"source": "a guess, made by putting other elements into another crystal's structure, and relaxing or resizing it with learned potentials", "space_group": "P4mm", "cell": {"a": 4.081, "c": 17.154}, "sites": [["Zr", "1a", 0, 0, 0], ["Zr", "1a", 0, 0, 0.2363], ["Zr", "1a", 0, 0, 0.4796], ["Zr", "1b", 0.5, 0.5, 0.4981], ["Zr", "1b", 0.5, 0.5, 0.7374], ["Al", "1a", 0, 0, 0.7444], ["Al", "1b", 0.5, 0.5, 0.2392], ["Al", "1b", 0.5, 0.5, 0.9903], ["Al", "2c", 0.5, 0, 0.1169], ["Al", "2c", 0.5, 0, 0.3609], ["Al", "2c", 0.5, 0, 0.6168], ["Al", "2c", 0.5, 0, 0.868]]}}, "notes_on_the_results": {"notes": ["The relaxed crystal is itself among the listed phases, one built by analogy with a form of Ti₅Al₁₁.", "No lower state came from starting with parallel or opposed spins. The first, coarse run had moments, which died in the relaxation."]}, "run_times": {"relaxation_and_ground_state": ["The learned potential PET-MAD, first guess at the structure, which DFT may not use (16 atoms): 17 s on 4 vCPUs (AMD EPYC).", "r²SCAN single point, 8 runs (16 atoms): from 12 s (128 k-points, light settings) to 23 s (288 k-points) on 4 vCPUs (AMD EPYC), summing to 2.4 min.", "r²SCAN single point, 3 runs (32 atoms, spin-polarised, light settings): from 19 s to 24 s (both of those: 64 k-points) on 16 vCPUs (AMD EPYC), summing to 63 s.", "r²SCAN relaxation, 2 runs (16 atoms, 243 k-points, spin-polarised, 5 steps): 18 to 23 s each on 16 vCPUs (AMD EPYC).", "r²SCAN single point with band energies (16 atoms, 196 k-points, bands at 103 k-points): 15 s on 16 vCPUs (AMD EPYC).", "Together these used 42 vCPU-minutes."]}}